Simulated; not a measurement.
{"formula": "Mg3RhGa2", "space_group": "Immm", "property": "electric field gradients and quadrupole couplings", "method": {"name": "r²SCAN", "program": "dft", "known_error": "In our tests on 74 crystals, 83 quadrupole couplings of various elements lay typically 10% from the measured ones, and within 25% four times in five, though small ones can be far off."}, "notes": ["The gradients are for atoms at rest. Vzz is the tensor's principal value of largest size. A coupling is the size of eQVzz/h, for the isotope's tabulated quadrupole moment Q (Stone, IAEA, INDC(NDS)-0833, 2021). A site's number counts its element's sites in the structure's order."], "caution": "Some of these results are doubtful; see the notes after them.", "structure": {"cell": {"a": 3.218, "b": 4.399, "c": 15.128}, "sites": [["Mg", "2a", 0, 0, 0], ["Mg", "4j", 0.5, 0, 0.1872], ["Rh", "2c", 0.5, 0.5, 0], ["Ga", "4j", 0.5, 0, 0.3716]], "relaxed_in": "r²SCAN", "starting_structure": "a calculated one from the Alexandria database"}, "values": {"sites": {"Mg1": {"Vzz_1e21_V_per_m2": 1.99, "asymmetry": 0.73, "isotope": "25Mg", "quadrupole_coupling_size_MHz": 9.6, "highest_NQR_line_MHz": 2.65}, "Mg2": {"Vzz_1e21_V_per_m2": 0.43, "asymmetry": 0.24, "isotope": "25Mg", "quadrupole_coupling_size_MHz": 2.09, "highest_NQR_line_MHz": 0.62}, "Rh": {"Vzz_1e21_V_per_m2": 0.8, "asymmetry": 0.2}, "Ga": {"Vzz_1e21_V_per_m2": -7.09, "asymmetry": 0.02, "Vzz_axis": "along c (towards a neighbouring Mg)", "isotope": "69Ga", "quadrupole_coupling_size_MHz": 29.3, "highest_NQR_line_MHz": 14.7}}}, "ground_state": {"method": "r²SCAN", "program": "dft", "energy_above_hull_meV_per_atom": 53, "magnetic_order": "none"}, "notes_on_the_results": {"notes": ["By Löwdin's projections, Ga's p orbital along the axis of Vzz holds 1.13 electrons, and the two across it 0.97 each on average. These counts move charge from anions to cations, so they compare only between sites with like neighbours, and to about 0.03 electron. In our tests an imbalance of under 0.2 electron followed the gradient poorly.", "At Mg1, Mg2 and Rh, a coarser mesh of k-points may change the gradient by up to a quarter, or by 0.04 × 10²¹ V/m² where it is small."]}, "run_times": {"this_property": ["r²SCAN single point with electric field gradients, 2 runs (6 atoms): 10 s (1,875 k-points) and 15 s (3,840 k-points) on 16 vCPUs (AMD EPYC).", "r²SCAN single point (6 atoms, 972 k-points): 22 s on 4 vCPUs (AMD EPYC).", "Together these used 8.1 vCPU-minutes."]}}